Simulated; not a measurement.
{"fragment": "TaF5", "formula": "TaF5", "covered_by": "N(CH3)2*, 6 in the cell, or 3.9 a nm²", "face": "TaSi₂(10-12)", "about": "Part of a network of reactions for the thermal atomic layer deposition of TaSi2 on itself. The slab was cut from the crystal at rev-vdW-DF2's lattice (a = 4.800, c = 6.586 Å), and is 7.6 Å thick, with its lowest 52% of atoms held and Si outermost. In rev-vdW-DF2 it had the lowest surface energy of 24 endings of 6 low-index faces that aren't polar, each in its smallest cell, at chemical potentials midway between those of the film's equilibria with its two neighbouring solids. In rev-vdW-DF2's tests of this slab with Cl, CO and an adatom, a finer k-mesh than the energies' moved an energy of adsorption by up to 0.009 eV (0.6%), a wider cell (where the site was the same) by 0.01 eV (0.7%), and more held layers by 0.06 eV (3.8%), where the percentages are of those energies' mean size.", "method": "Plane-wave PAW DFT in our DFT code. rev-vdW-DF2 made the structures and vibrations, from starts that learned potentials proposed, and r²SCAN+rVV10, optB88-vdW and RPBE are single points on those structures. optB88-vdW is close kin to rev-vdW-DF2, so their agreement shows little. RPBE has no dispersion, so it binds large fragments too weakly, to the slab and to each other. A star marks what is adsorbed. Energies are electronic, with no zero-point energy unless they say so. PET-MAD ran with D3 dispersion. The slab is Ta27Si60, with its lowest 45 atoms held, in a cell of 1.53 nm² by 27.5 Å, with a dipole correction. Its k-mesh is 2×2 shifted for structures and 3×3 shifted for energies, which are extrapolated from a Gaussian smearing of 0.2 eV. Each energy had a search for lower electronic states. rev-vdW-DF2's also tested for a magnet, and the other methods have spin only where it found one. In a bond or a structure the slab's atoms are marked (s) and the layer's (l), and z is from the slab's highest atom under the layer alone. Atoms count as bonded within 1.22 times the sum of their covalent radii plus 0.1 Å, and hollows of different stacking aren't told apart. Wavenumbers are with the slab held still, so by the reduced mass the stretch of a bond to one of its atoms is too low, by up to about half where that atom is much the lighter. The layer is held still too, so the stretch of a heavy atom's bond to one of its light atoms can be several times too low. The layer's copies are spectators, and whatever the equation names is added to them. Every structure has that same count, which stay whole on the slab but are arranged anew, and its energy is taken against the layer alone, as its own search arranged it, which needn't be the lowest way. What is added can squeeze the spectators into the rest of a small cell, which can cost more than on a wide face at this coverage. Only a metal atom that is added, bare or in a complex, may bond to spectators, and not if one of its ligands is their like. Any other bond to one counts as another species, and so as another step. Whether such a layer would form, or last at a process's temperature, isn't tested here.", "the_layer_alone_in_rev-vdW-DF2": {"copies_by_their_bonds": {"N to 1 Si and 1 Ta": 3, "N to 1 Si": 3}}, "known_errors": ["Against 9 binding energies of H, O and small molecules on Ru, Rh and Ir, derived from measurements, the mean absolute error was 0.33 eV (29% of the mean size) in rev-vdW-DF2, 0.49 (43%) in r²SCAN+rVV10, 0.33 (29%) in optB88-vdW and 0.29 (25%) in RPBE. In rev-vdW-DF2, all of them were too strong. RPBE's error is mostly that of NH₃ and two alkanes, which it binds too weakly or not at all. In rev-vdW-DF2, 7 differences between them of over 0.2 eV (0.61 on average) were 25% off, and 100% had the right sign. So rev-vdW-DF2 missed our pass mark (0.2 eV and 25%, with differences under 50% off and 85% right in sign). Trends between faces are barely tested. No measured case had a halogen, a precursor or a large ligand, or was on Mo or a compound.", "In all 26 whole reactions that were checked against tabulated enthalpies (of metal halides, carbonyls and RuO₄), all four methods put the way from the gaseous precursor to the film too far uphill, by a mean 1.6 to 1.9 eV a molecule (47% to 57% of the mean size). Their spread doesn't show this error, and how it's shared among the steps is unknown.", "That check is of clean faces. Among spectators only two values were checked, water's binding among O on Ru and CO's barrier to burning among O on Rh (with 0.44 of a layer, against the measured 0.5), and the mean absolute error was 0.18 eV (20% of the mean size) in rev-vdW-DF2, 0.33 (37%) in r²SCAN+rVV10, 0.18 (21%) in optB88-vdW and 0.27 (30%) in RPBE. These are too few for a pass.", "A lower arrangement may exist. A fragment that is no step's reactant has seldom had such a start.", "Of 161 random states and tops on covered faces, a search twice as long from another seed found one lower by over 0.1 eV for 29 (18%), by 1.12 eV at most, and only a higher one for 25. It found one for 1 of the 2 that had none.", "In 14 random cases with no spin in the narrower cells, VASP's r²SCAN+rVV10 gave the saddles' heights over their two ends within 0.008 eV of this program's on average (1.0% of their mean size), and 0.04 eV at worst."], "search": "The learned potential PET-MAD relaxed 56 starts, and then 32 changes to the lowest. The starts brought the free molecule down onto the layer or into a hole in it, or took its poses from the clean face, so a lower form may lie behind a barrier. Some were set aside, as one of the slab's atoms left its site (3 starts); a spectator rose out of contact with the slab (2 starts); it broke up (1 start). Another learned potential relaxed the lowest again. DFT relaxed 5 of the proposed structures.", "reaction": "TaF5(g) → TaF5*", "its_energy_eV": {"covered": {"rev-vdW-DF2": -0.33, "r²SCAN+rVV10": -0.43, "optB88-vdW": -0.46, "RPBE": 0.17, "range": "0.63 eV, 181% of their mean size (0.13 eV without RPBE)", "signs": "differ, but only by RPBE's"}, "clean": {"rev-vdW-DF2": -0.72, "r²SCAN+rVV10": -0.92, "optB88-vdW": -0.85, "RPBE": 0.06}}, "rise_from_the_clean_face_eV": {"rev-vdW-DF2": 0.39, "r²SCAN+rVV10": 0.49, "optB88-vdW": 0.39, "RPBE": 0.11, "range": "0.38 eV, 110% of their mean size (0.10 eV without RPBE)", "signs": "agree"}, "in_rev-vdW-DF2": {"bonded": "it lies clear of the slab; Ta to a spectator's H", "bonded_on_the_clean_face": "Ta to 1 Si; F to 1 Ta", "bonds_to_the_slab_Å": "none, and the nearest contact is 5.32 Å", "own_bonds_Å": {"Ta1–F2": 1.88, "Ta1–F3": 1.89, "Ta1–F4": 1.85, "Ta1–F5": 1.89, "Ta1–F6": 1.89}, "bader_charge_e": -0.14, "bader_charges_e": {"Ta1": 3.06, "F2": -0.64, "F3": -0.66, "F4": -0.6, "F5": -0.64, "F6": -0.65}, "work_function_eV": {"the_layer_alone": 3.4, "with_it": 3.84}, "wavenumbers_cm-1": "15 19 24 46 69 70 84 179 197 201 207 213 296 605 628 632 675 682", "to_the_nearest_spectators_Å": ["Ta1–H(l) 2.25", "F3–H(l) 2.54", "F3–H(l) 2.59"], "structure_Å": "Ta1 0.00 0.00 5.50; F2 -1.32 -1.30 5.15; F3 -1.18 1.28 4.74; F4 -0.23 0.40 7.29; F5 1.25 -1.41 5.63; F6 1.42 1.12 4.96; H(l) 0.21 -0.42 3.30; H(l) -0.46 2.47 2.62; H(l) -2.45 1.49 2.49"}, "notes": ["TaF5* is bound differently on the clean face (Ta to 1 Si; F to 1 Ta), so the two faces' values are of unlike states."], "run_times": ["a search for a fragment's layers with the learned potential PET-MAD (195 atoms): 5,855 s on 16 vCPUs (Intel Xeon).", "anneals by molecular dynamics, and relaxations with a learned potential, and not DFT (141 atoms): 106 s on one shared H100.", "relaxations with a learned potential, and not DFT, 2 runs (141 to 147 atoms): 1 to 3 s each on one shared H100.", "rev-vdW-DF2 relaxation of a slab in our DFT code, 9 runs (141 to 147 atoms): 194 to 1,099 s each on 16 vCPUs (AMD EPYC, Intel Xeon).", "rev-vdW-DF2 single point on a slab in our DFT code, with a search for lower electronic states, 6 runs (141 to 147 atoms): 39 to 672 s each on 16 vCPUs (AMD EPYC, Intel Xeon).", "a search for a fragment's poses with the learned potential PET-MAD (93 atoms): 420 s on 16 vCPUs (AMD EPYC).", "a search for a fragment's poses among spectators with the learned potential PET-MAD (147 atoms): 1,437 s on 16 vCPUs (Intel Xeon).", "r²SCAN+rVV10 single point on a slab in our DFT code, with a search for lower electronic states, 4 runs (141 to 147 atoms): 226 to 533 s each on 16 vCPUs (AMD EPYC, Intel Xeon).", "optB88-vdW single point on a slab in our DFT code, with a search for lower electronic states, 4 runs (141 to 147 atoms): 87 to 323 s each on 16 vCPUs (AMD EPYC, Intel Xeon).", "RPBE single point on a slab in our DFT code, with a search for lower electronic states, 4 runs (141 to 147 atoms): 68 to 222 s each on 16 vCPUs (AMD EPYC, Intel Xeon).", "rev-vdW-DF2 force constants of an adsorbate by finite differences in our DFT code (147 atoms): 789 s on 16 vCPUs (AMD EPYC).", "rev-vdW-DF2 relaxation with a molecule's height held in our DFT code, with the learned potential PET-MAD choosing the steps, 2 runs (147 atoms): 283 to 610 s each on 16 vCPUs (AMD EPYC, Intel Xeon)."]}